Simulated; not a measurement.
{"formula": "TiCoPd2", "space_group": "P4/mmm", "property": "optical response and colour of a metal", "method": {"name": "r²SCAN", "program": "dft", "known_error": "In our tests on 21 metals, its reflectance near 633 nm missed the measured one by 4 percentage points in the median, but by 19 to 28 in copper, TiN and AuAl₂, and in an earlier test by 38 in VN."}, "notes": ["The spectrum is that of independent particles, without local fields or spin–orbit coupling. The free electrons' damping isn't calculated, but taken as 0.1 eV. The transitions between bands are smeared by 0.1 eV, and their lifetimes, which would smooth peaks and dips, are left out.", "A reflectance is a flat surface's at normal incidence, and the colour is that of its mirror reflection in daylight. They and ε are means over polarisations. The film is free-standing and has that mean ε, and the sunlight is AM1.5G. The sphere is far smaller than the wavelength, and a value for a range is a mean over photon energy. The dip is the lowest clear local minimum from 390 to 750 nm, and its place is only rough.", "These are the figures of the magnetic order that is given, and can change much with that order. The plasma energy and colour can be far off if the moments are false.", "The lowest plasmon is taken as the first energy at which ε₁ rises through zero with an ε₂ under 2, or under 5 if that zero is sharp. The strongest peak of energy loss can lie far higher. Over 8 eV ε₁ often grazes zero, so the plasmon can be many eV wide, and another zero could have counted. Its energy hasn't been tested against measurement.", "The remaining notes are on the crystal's structure and ground state.", "r²SCAN puts the magnetic metals Cr, Fe and Co too low in energy beside many of their compounds, so one that has been made can seem unstable, most of all where that element is among its competing phases.", "r²SCAN can give a metal moments that are too large, or that the real one lacks, and can choose the wrong order."], "structure": {"cell": {"a": 3.81, "c": 3.814}, "sites": [["Ti", "1a", 0, 0, 0], ["Co", "1c", 0.5, 0.5, 0], ["Pd", "2e", 0, 0.5, 0.5]], "relaxed_in": "r²SCAN", "starting_structure": "a calculated one from the Alexandria database"}, "values": {"unscreened_plasma_energy_of_free_electrons_eV": 3.22, "least_unscreened_plasma_energy_over_polarisations_eV": 2.96, "polarisation_of_plasmon_and_onset": "along c", "lowest_plasmon_eV": 10.66, "interband_onset_eV": null, "reflectance_percent": {"450 nm": 62, "550 nm": 68, "633 nm": 65, "650 nm": 64}, "permittivity_at_633_nm": {"ε1": 8.1, "ε2": 48}, "dip_in_reflectance": {"wavelength_nm": 400, "reflectance_percent": 58}, "interband_ε2": {"0.5 eV": 25, "0.75 eV": 24, "1 eV": 27, "1.25 eV": 40, "1.5 eV": 45, "2 eV": 48, "3 eV": 19, "5 eV": 6.8}, "colour_CIELAB": {"L*": 86, "a*": -4, "b*": 4, "C*": 5}, "sunlight_absorbed_by_an_opaque_piece_percent": 38, "daylight_through_a_10_nm_film_percent": 9, "width_of_hyperbolic_range_eV": 0.0, "absorption_of_a_small_sphere_in_water_um2_per_um3": {"400 to 700 nm": 9.3, "700 to 1350 nm": 2.2}, "mean_interband_ε2_from_800_to_2500_nm": 32}, "ground_state": {"method": "r²SCAN", "program": "dft", "energy_above_hull_meV_per_atom": 83, "magnetic_order": "ferrimagnetic"}, "notes_on_the_results": {"notes": ["The free electrons' plasma energy is 3.22 eV (3.0 across c and 3.7 along c). The plasmon is given for light polarised along c, where the crystal conducts best. That polarisation's ε₁ first rises through zero at 0.62 eV, but with an ε₂ of 28 that is too damped to count as a plasmon. The lowest zero that is sharp, or has little loss, is the plasmon at 10.66 eV.", "Up to 8 eV, the mean ε₂ of the transitions between bands has a local peak of 48 at 2.0 eV. For light polarised along c, the ε₂ of the transitions between bands is already over 1 at 0.3 eV, the lowest energy that is looked at, so no onset is given. A clear window, in which it stays under 1 just above the plasmon, is looked for only where the plasmon lies under 5 eV.", "At 633 nm, depending on the polarisation, it reflects 65% across c and 63% along c, a contrast of 2 points.", "The absorption of a small sphere of it in water has no strong, clear peak between 0.5 and 5 eV, but rises to 77 μm² per μm³ by 5 eV. The sphere's plasmon needs ε₁ near −3.5 and a small ε₂.", "From 0.40 eV to 0.61 eV, ε₁ is negative for one polarisation and positive for another, and that is the widest of several such stretches. But to count as hyperbolic it has to be larger in size than ε₂ in both, and no such range is 0.05 eV wide. Within that stretch it comes nearest at 0.50 eV, where ε is 15 + 33i across c and −15 + 34i along c."]}, "run_times": {"this_property": ["r²SCAN single point with independent-particle optics (4 atoms, 3,920 k-points, 1,960-point k-mesh for the optics, 71 bands, k·p interpolation between the k-points, spin-polarised): 2.1 min on 4 vCPUs (AMD EPYC)."]}}